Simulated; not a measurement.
{"formula": "HfTi2GaC", "space_group": "P4/mmm", "property": "relaxed structure and formation energy", "method": {"name": "r²SCAN", "program": "dft", "known_error": "On alloys and other crystals with few anions or none in our tests, it missed measured formation enthalpies by 0.05 eV per atom and volumes by 1.5% on average. Its competing phases and elements may have used any of our builds. Put on one zero, their energies agreed within 0.13 meV per atom in nine of ten, but about one magnetic run in fifty ended in another state."}, "notes": ["A learned potential took the relaxation's first steps, and DFT finished it. No distortion of lower symmetry was looked for, except any that an order of spins or orbitals brings, so the crystal may be unstable against one.", "The values with spin–orbit coupling rest on a further run, with no atom moved and the spins started along c. All the others leave it out.", "The hull is built from a list of measured and predicted phases of these elements, in the same method. Most of those were relaxed by a learned potential and then loosely by DFT, which in a few left the potential's cell as it was.", "In our tests the cohesive energies of 22 transition metals missed by 0.4 eV per atom on average, and a compound carries its elements' errors in proportion.", "The states at the Fermi level are averaged over about 0.1 eV.", "Our list of phases has no other structure of this formula, so none was compared."], "caution": "Some of these results are doubtful; see the notes after them.", "values": {"formation_energy_eV_per_atom": -0.653, "energy_above_hull_meV_per_atom": 109, "cohesive_energy_eV_per_atom": 5.89, "band_gap_eV": 0.0, "states_at_fermi_level_per_eV_per_atom": 0.53, "unenhanced_sommerfeld_coefficient_mJ_per_K2_per_mol_of_atoms": 1.24, "density_g_per_cm3": 7.69, "volume_Å3_per_atom": 15.37, "magnetic_order": "ferromagnetic", "kind_of_order_is_decided_in_this_method": false, "net_moment_μB_per_formula_unit": 0.9, "formation_energy_with_spin_orbit_eV_per_atom": -0.653, "band_gap_with_spin_orbit_eV": 0.0, "states_at_fermi_level_with_spin_orbit_per_eV_per_atom": 0.53, "dimensions_of_bonding": 3, "is_polar": false, "nearest_neighbours_Å": {"Ti–C": 2.08, "Hf–C": 2.23, "Hf–Ga": 2.93}, "neighbours": {"Hf": "2 C at 2.23 Å (180° apart), 4 Ga at 2.93 Å and 8 Ti at 3.05 Å", "Ti": "2 C at 2.08 Å (180° apart), 4 Ti at 2.93 Å, 4 Hf at 3.05 Å and 4 Ga at 3.05 Å", "Ga": "4 Hf at 2.93 Å and 8 Ti at 3.05 Å [cuboctahedron]", "C": "4 Ti at 2.08 Å and 2 Hf at 2.23 Å [CTi₄Hf₂ octahedron]"}, "lowest_mixture_of_other_formulas": [{"formula": "Ti3GaC", "space_group": "Cmcm", "share_of_atoms": 0.667, "formation_energy_eV_per_atom": -0.757, "structure_is_from": "OQMD"}, {"formula": "Hf3GaC", "space_group": "Cmcm", "share_of_atoms": 0.333, "formation_energy_eV_per_atom": -0.771, "structure_is_from": "Alexandria"}], "energy_above_that_mixture_meV_per_atom": 109}, "structure": {"cell": {"a": 4.151, "c": 4.46}, "sites": [["Hf", "1a", 0, 0, 0], ["Ti", "2e", 0, 0.5, 0.5], ["Ga", "1c", 0.5, 0.5, 0], ["C", "1b", 0, 0, 0.5]], "relaxed_in": "r²SCAN", "before_relaxation": {"source": "a calculated one from the Alexandria database", "space_group": "P4/mmm", "cell": {"a": 4.183, "c": 4.435}, "sites": [["Hf", "1a", 0, 0, 0], ["Ti", "2e", 0, 0.5, 0.5], ["Ga", "1c", 0.5, 0.5, 0], ["C", "1b", 0, 0, 0.5]]}}, "notes_on_the_results": {"notes": ["The formation energy is relative to hcp Hf, ω-Ti (lower in r²SCAN than its usual form), α-Ga and graphite.", "The magnetic order is undecided, since the lowest states are too close to rank with confidence. DFT often gives a metal weak moments that the real one lacks, so this one's may not be real."]}, "run_times": {"relaxation_and_ground_state": ["The learned potential PET-MAD, first guess at the structure, which DFT may not use (5 atoms): 12 s on 4 vCPUs (AMD EPYC).", "r²SCAN single point, 11 runs: from 4 s (5 atoms, 392 k-points, light settings) to 41 s (10 atoms, 200 k-points, spin-polarised, light settings) on 4 vCPUs, summing to 3.1 min.", "r²SCAN relaxation, 2 runs (5 atoms, 490 k-points, 5 steps): 14 s and 18 s (spin-polarised) on 4 vCPUs (AMD EPYC).", "r²SCAN single point with band energies (5 atoms, 1,134 k-points, bands at 250 k-points, spin-polarised): 12 s on 16 vCPUs (AMD EPYC).", "r²SCAN single point with density of states (5 atoms, 250 k-points, 2,000-point k-mesh for the density of states, spin-polarised): 19 s on 4 vCPUs (AMD EPYC).", "r²SCAN+SOC single point with density of states (5 atoms, 250 k-points, 2,000-point k-mesh for the density of states): 17 s on 16 vCPUs (AMD EPYC).", "Together these used 25 vCPU-minutes."]}}